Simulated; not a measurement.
{"formula": "CsHS2O7", "space_group": "P-1", "property": "Seebeck coefficient against doping and temperature", "of": {"carriers": "holes"}, "method": {"name": "Boltzmann equation at a constant relaxation time, on r²SCAN's bands with spin–orbit coupling", "program": "The DFT code and BoltzTraP2 26.3.1", "known_error": "In our only tests with gaps over 1 eV in r²SCAN, on three oxides and TiCoSb, whose gaps reach 2.2 eV, it fell short of all 14 measured coefficients, typically by a third. Our checks add no k-points between the lines that a note describes, so a value can occasionally be off by several times what they show, above all where many bands cross near an edge, as in a supercell."}, "notes": ["Each mass is that of one parabolic band with as many holes and the same conductivity or Seebeck coefficient.", "While one sign of carrier conducts, the coefficient depends on how the relaxation time changes with energy, and not on its length. The second set of values has scattering in proportion to the density of states, which in doped crystals missed measurements by more, nearly always falling short, and sometimes had the wrong sign.", "The highest power factor is sought among the dopings of 10¹⁷ to 10²¹ per cm³ that give the coefficient the carriers' own sign, and leave the Fermi level within 0.5 eV of the gap.", "Doping only moves the Fermi level in the static crystal's bands, which is crude at 10²¹ per cm³. Phonon drag and polarons are left out, and whether the crystal can be so doped or so heated isn't calculated.", "The remaining notes are on the crystal's structure and ground state.", "The gap in r²SCAN is typically 20 to 30% too narrow, by our tests."], "caution": "Some of these results are doubtful; see the notes after them.", "values": {"net_doping_per_cm3": [1e+18, 1e+19, 1e+20, 1e+21], "seebeck_coefficient_microvolt_per_K": {"300 K": [749, 550, 352, 152], "600 K": [785, 587, 388, 185], "900 K": [796, 598, 399, 195]}, "seebeck_coefficient_with_scattering_by_density_of_states_microvolt_per_K": {"300 K": [736, 538, 338, 132], "600 K": [775, 576, 377, 175], "900 K": [790, 592, 393, 190]}, "seebeck_coefficient_by_axis_microvolt_per_K": {"best conducting": {"300 K": [748, 550, 351, 150], "600 K": [784, 586, 387, 184], "900 K": [796, 597, 398, 194]}, "second": {"300 K": [792, 594, 398, 217], "600 K": [817, 619, 420, 215], "900 K": [816, 618, 418, 213]}, "third": {"300 K": [691, 492, 291, 82], "600 K": [737, 539, 340, 137], "900 K": [772, 574, 375, 175]}}, "conductivity_over_relaxation_time_1e18_per_ohm_m_s": {"300 K": [0.002, 0.02, 0.2, 1.8], "600 K": [0.0012, 0.012, 0.12, 1.1], "900 K": [0.00082, 0.0082, 0.081, 0.74]}, "conductivity_over_relaxation_time_by_axis_1e18_per_ohm_m_s": {"best conducting": {"300 K": [0.0058, 0.058, 0.58, 5.1], "600 K": [0.0034, 0.034, 0.34, 3.0], "900 K": [0.0023, 0.023, 0.23, 2.1]}, "second": {"300 K": [0.00016, 0.0016, 0.016, 0.16], "600 K": [0.00013, 0.0013, 0.013, 0.13], "900 K": [0.0001, 0.001, 0.01, 0.098]}, "third": {"300 K": [0.00011, 0.0011, 0.01, 0.065], "600 K": [4e-05, 0.0004, 0.0039, 0.03], "900 K": [2.3e-05, 0.00023, 0.0023, 0.019]}}, "fermi_level_below_the_valence_band_top_eV": {"300 K": [-0.18, -0.12, -0.06, 0.01], "600 K": [-0.41, -0.29, -0.17, -0.04], "900 K": [-0.64, -0.46, -0.28, -0.1]}, "conductivity_mass_in_electron_masses": {"300 K": [14, 14, 14, 16], "600 K": [24, 24, 24, 27], "900 K": [34, 34, 35, 38]}, "seebeck_mass_in_electron_masses": {"300 K": [7.2, 7.2, 7.1, 6.2], "600 K": [4.8, 4.8, 4.7, 4.2], "900 K": [3.5, 3.5, 3.4, 3.1]}, "highest_power_factor_over_relaxation_time_1e10_W_per_m_K2_s": {"300 K": 4.3, "600 K": 3.7, "900 K": 2.8}, "doping_at_that_power_factor_per_cm3": {"300 K": 6e+20, "600 K": 9e+20, "900 K": 9e+20}, "seebeck_coefficient_at_that_power_factor_microvolt_per_K": {"300 K": 192, "600 K": 199, "900 K": 205}, "gap_of_these_bands_eV": 6.31}, "structure": {"cell": {"a": 5.422, "b": 7.992, "c": 8.808, "alpha": 93.66, "beta": 103.41, "gamma": 106.1}, "sites": [["Cs", "2i", 0.202, 0.3117, 0.1364], ["H", "2i", 0.1856, 0.8902, 0.3453], ["S", "2i", 0.1506, 0.3056, 0.6175], ["S", "2i", 0.482, 0.1383, 0.8208], ["O", "2i", 0.1001, 0.8534, 0.4339], ["O", "2i", 0.157, 0.4047, 0.7606], ["O", "2i", 0.1847, 0.3893, 0.4831], ["O", "2i", 0.2399, 0.0318, 0.849], ["O", "2i", 0.3524, 0.9589, 0.2282], ["O", "2i", 0.3731, 0.7085, 0.0641], ["O", "2i", 0.3903, 0.2202, 0.6521]], "relaxed_in": "r²SCAN", "starting_structure": "a calculated one from the Materials Project"}, "ground_state": {"method": "r²SCAN", "program": "dft", "energy_above_hull_meV_per_atom": 0, "magnetic_order": "none"}, "notes_on_the_results": {"notes": ["The holes are so heavy that they may hop rather than move in bands, which the calculation assumes.", "The bands have a gap of 6.31 eV, against a gap of 6.31 eV without spin–orbit coupling.", "Within 0.3 eV of their top, the valence bands have maxima at Γ (one valley) and at the zone-boundary point k = (0, 0.5, −0.5) (one valley, 0.06 eV lower). Here k is in the reciprocal axes of the conventional cell. Valleys with a barrier of under 15 meV between them count as one. Where two bands cross, the interpolation can make the crossing look like a valley.", "The sums count the calculated bands' states within 1.2 eV of the band edges, with BoltzTraP2's limit on the Fermi function's argument (fd._FD_XMAX) set to 60. For the second set, our script finds the mean squared velocity at each energy in bins of 0.005 meV, on up to eight randomly shifted k-meshes.", "BoltzTraP2 interpolated the bands from 1,314 k-points that symmetry leaves distinct, and misses further points near the edges by about 1 meV. The crystal's lattice planes lie up to 8.5 Å apart, so each k-point near a band edge was put on a line of 16 across the zone, at right angles to those planes. As a check, the sums were repeated with lines of half as many, and with a Fourier series that is smoother from one line to the next, each time with other random shifts. That changes the given tables of Seebeck coefficients and conductivities by 1% or less, with a coefficient's size taken as at least 86 μV/K and at most 500.", "The values without an axis are for grains of all orientations side by side. In so low a symmetry the axes are the conductivity's principal ones, which are found anew at each doping and temperature. It can conduct under 5% as well along the second and along the third as it does at best, so the coefficient there is of little use."]}, "run_times": {"this_property": ["r²SCAN+SOC single point with band energies, 3 runs (22 atoms, 32 k-points): from 70 s (bands at 58 k-points) to 1.7 min (bands at 99 k-points) on 16 vCPUs (Intel Xeon), summing to 4.3 min.", "r²SCAN+SOC single point with band energies, 5 runs (22 atoms, 32 k-points, bands at 224 k-points): 1.7 to 4.7 min each on 16 vCPUs (Intel Xeon), summing to 18 min.", "BoltzTraP2, band interpolation and Boltzmann transport, 3 runs (22 atoms, 12 bands): from 27 s (658 irreducible k-points) to 37 s (1,314 irreducible k-points) on 4 vCPUs (AMD EPYC), summing to 94 s.", "BoltzTraP2, band interpolation and search for valleys (22 atoms, 12 bands, 200 irreducible k-points): 2 s on 4 vCPUs (AMD EPYC).", "Together these used 6.0 vCPU-hours."]}}